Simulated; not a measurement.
{"formula": "Pt4Au", "space_group": "Immm", "property": "Mössbauer parameters", "of": {"nucleus": "197Au"}, "method": {"name": "r²SCAN", "program": "dft", "known_error": "Those of linear gold(I) were 11 to 38% too small, and those of square-planar gold(III) up to 1.9 mm/s off, most of all where the measured one is near zero."}, "notes": ["Spin–orbit coupling is left out, which can move the gradients at and beside Pt and Au. In our tests it moved some heavy elements' by next to nothing, and Bi's in Bi₂Se₃ by over half."], "structure": {"cell": {"a": 2.817, "b": 3.948, "c": 14.116}, "sites": [["Pt", "4i", 0, 0, 0.2019], ["Pt", "4i", 0, 0, 0.3976], ["Au", "2a", 0, 0, 0]], "relaxed_in": "r²SCAN", "starting_structure": "a calculated one from the Alexandria database"}, "values": {"sites": {"Au": {"isomer_shift_mm_per_s": null, "quadrupole_splitting_mm_per_s": 0.13, "Vzz_1e21_V_per_m2": 1.14, "asymmetry": 0.64, "Vzz_axis": "along a (towards a neighbouring Au)"}}}, "ground_state": {"method": "r²SCAN", "program": "dft", "energy_above_hull_meV_per_atom": 44, "magnetic_order": "none"}, "notes_on_the_results": {"notes": ["The parameters are for atoms at rest. Velocities are for the γ ray of 77.3 keV. The splitting has the sign of eQVzz, for the ground level's tabulated quadrupole moment Q of +547 mb (Stone, IAEA, INDC(NDS)-0833, 2021).", "At Au the isomer shift comes out as −0.23 mm/s.", "By Löwdin's projections in the DFT code, Au's d orbitals hold 9.67 electrons, and dxy + dx²−y² − (dxz + dyz)/2 − dz² is −0.02, with z along the axis of Vzz. These counts move charge from anions to cations, so they compare only between sites with like neighbours, and to about 0.03 electron. A positive imbalance makes Vzz more positive, but uneven p orbitals, which aren't counted, often outweigh it.", "The isomer shift is against a source in Pt, from the density at the nucleus by a straight line that is fitted to the measured shifts of 12 sites. It misses those by nearly a fifth of their range, so the shift isn't given as a value.", "The remaining notes are on the crystal's structure and ground state.", "Another structure of this formula, one built by analogy with a form of Pt₄Ag, in space group R-3m, lies 18 meV per atom below the crystal."]}, "run_times": {"this_property": ["r²SCAN single point with electric field gradients (5 atoms, 5,145 k-points): 47 s on 4 vCPUs (Intel Xeon).", "r²SCAN single point with electric field gradients on a coarser k-mesh as a check (5 atoms, 2,688 k-points): 29 s on 4 vCPUs (Intel Xeon).", "r²SCAN single point (5 atoms, 1,200 k-points): 34 s on 4 vCPUs (Intel Xeon).", "Together these used 7.3 vCPU-minutes."]}}